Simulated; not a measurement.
{"formula": "Ni2PdCu9", "space_group": "P4/mmm", "property": "optical response and colour of a metal", "method": {"name": "r²SCAN", "program": "dft", "known_error": "In our tests on 21 metals, its reflectance near 633 nm missed the measured one by 4 percentage points in the median, but by 19 to 28 in copper, TiN and AuAl₂, and in an earlier test by 38 in VN."}, "notes": ["The spectrum is that of independent particles, without local fields or spin–orbit coupling. The free electrons' damping isn't calculated, but taken as 0.1 eV. The transitions between bands are smeared by 0.1 eV, and their lifetimes, which would smooth peaks and dips, are left out.", "A reflectance is a flat surface's at normal incidence, and the colour is that of its mirror reflection in daylight. They and ε are means over polarisations. The film is free-standing and has that mean ε, and the sunlight is AM1.5G. The sphere is far smaller than the wavelength, and a value for a range is a mean over photon energy.", "r²SCAN puts the filled d bands of Cu too high, so any transitions from them begin too low, in a true metal by some tenths of an eV.", "The lowest plasmon is taken as the first energy at which ε₁ rises through zero with an ε₂ under 2, or under 5 if that zero is sharp."], "values": {"unscreened_plasma_energy_of_free_electrons_eV": 6.21, "polarisation_of_plasmon_and_onset": "none, as they are those of the mean ε", "lowest_plasmon_eV": null, "interband_onset_eV": null, "reflectance_percent": {"450 nm": 60, "550 nm": 62, "633 nm": 64, "650 nm": 64}, "permittivity_at_633_nm": {"ε1": -9.1, "ε2": 18}, "interband_ε2": {"0.5 eV": 22, "0.75 eV": 38, "1 eV": 36, "1.25 eV": 29, "1.5 eV": 23, "2 eV": 17, "3 eV": 9.1, "5 eV": 6.6}, "plasmonic_quality_−ε1/ε2_at_633_nm": 0.51, "colour_CIELAB": {"L*": 83, "a*": 0, "b*": 2, "C*": 2}, "sunlight_absorbed_by_an_opaque_piece_percent": 32, "daylight_through_a_10_nm_film_percent": 25, "width_of_hyperbolic_range_eV": 0.0, "absorption_of_a_small_sphere_in_water_um2_per_um3": {"400 to 700 nm": 19, "700 to 1350 nm": 4.4}, "mean_interband_ε2_from_800_to_2500_nm": 31}, "structure": {"cell": {"a": 3.598, "c": 10.708}, "sites": [["Ni", "2g", 0, 0, 0.3382], ["Pd", "1a", 0, 0, 0], ["Cu", "1c", 0.5, 0.5, 0], ["Cu", "2e", 0, 0.5, 0.5], ["Cu", "2h", 0.5, 0.5, 0.3383], ["Cu", "4i", 0, 0.5, 0.1764]], "relaxed_in": "r²SCAN", "starting_structure": "a calculated one from the Alexandria database"}, "ground_state": {"method": "r²SCAN", "program": "dft", "energy_above_hull_meV_per_atom": 26, "magnetic_order": "none"}, "notes_on_the_results": {"notes": ["The mean ε₁ first rises through zero at 4.75 eV, but with an ε₂ of 5.3 that is too damped to count as a plasmon. The mean ε has no plasmon up to 24 eV.", "Up to 8 eV, the mean ε₂ of the transitions between bands has local peaks of 39 at 0.9 eV and 6.6 at 5.0 eV. It is already over 1 at 0.3 eV, the lowest energy that is looked at, so no onset is given.", "Between 0.5 and 5 eV, a small sphere of it in water absorbs with its most prominent peak at 4.47 eV, where its cross-section for each volume is 77 μm² per μm³ and ε is −1.3 + 5.2i. The sphere's plasmon needs ε₁ near −3.5 and a small ε₂."]}, "run_times": {"this_property": ["r²SCAN single point with independent-particle optics (12 atoms, 432 k-points, 176 bands, k·p interpolation between the k-points): 2.7 min on 4 vCPUs (AMD EPYC)."]}}